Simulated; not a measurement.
{"formula": "YNbO4", "space_group": "C2/m", "property": "orbital make-up of the electronic states", "method": {"name": "r²SCAN, with Löwdin's projections of the states", "program": "our DFT code", "known_error": "In our tests on 61 crystals, our DFT code and VASP agreed within 0.05 eV on a centre and 1 point on a share nine times in ten, but another choice of orbitals often changes a share by 10 to 60% of itself, and typically moves a centre by 0.1 eV, or by 0.3 for an early metal's d and 0.7 for a metal's p."}, "notes": ["Our DFT code projects the states on free atoms' orbitals, made orthogonal by Löwdin's method, and our own script averages over energy, so counts and shares are approximate.", "A shell's centre is the mean energy of the middle 80% of its filled states, over all its element's atoms, and its marks are the means around their 10% and 90% points. Its count includes its share of the bonds, so a formally empty shell has one too.", "What a shell has below the lowest energy that is counted, as in the 2s bands of N, O and F, is left out, so its count can be short.", "Energies are from the valence-band top, and states are counted down to −12 eV. A shell may have gaps between its marks, so its centre is a mean and needn't be a level. Weight in a distant band can pull a mark far out, and the centre too.", "The shares of the highest filled and the lowest empty state are means over any states that are degenerate with them. Those within 0.3 eV can differ, since a flatter band nearby can outweigh that state.", "The rest of the states lies in shells that aren't named, such as most elements' outer s, or in no orbital, as between the atoms. Most metals' empty p shells aren't projected on, so their neighbours' counts and shares take in part of that weight.", "The d shell of Y is wide enough to take in part of the neighbours' states, so its weight in the filled states can be too high.", "The remaining notes are on the crystal's structure and ground state.", "In a wide-gap oxide of Ti, V, Nb, Ta, Mo or W, the gap in r²SCAN is typically 0 to 15% below the measured edge of absorption, by our tests."], "caution": "The crystal's structure or ground state is in some doubt; see the notes after the results.", "values": {"filled_shells": {"Y 4d": {"electrons_per_atom": 1.1, "centre_eV": -2.44, "lower_mark_eV": -3.9, "upper_mark_eV": -0.8}, "Nb 4d": {"electrons_per_atom": 2.5, "centre_eV": -3.16, "lower_mark_eV": -4.1, "upper_mark_eV": -1.7}, "O 2p": {"electrons_per_atom": 4.9, "centre_eV": -1.83, "lower_mark_eV": -3.8, "upper_mark_eV": -0.4}}, "shares_within_0.3_eV_of_the_valence_band_top_percent": {"O 2p": 96, "Y 4d": 2, "Nb 4d": 1, "the rest": 1}, "shares_within_0.3_eV_of_the_conduction_band_bottom_percent": {"Nb 4d": 76, "O 2p": 14, "Y 4d": 8, "the rest": 2}, "shares_of_the_highest_filled_state_percent": {"O 2p": 96, "Y 4d": 2, "Nb 4d": 1, "the rest": 1}, "shares_of_the_lowest_empty_state_percent": {"Nb 4d": 74, "Y 4d": 13, "O 2p": 12, "the rest": 1}}, "structure": {"cell": {"a": 13.476, "b": 3.975, "c": 7.14, "beta": 106.32}, "sites": [["Y", "4i", 0.1956, 0, 0.2866], ["Nb", "4i", 0.0974, 0, 0.7049], ["O", "4i", 0.0486, 0, 0.3682], ["O", "4i", 0.1329, 0, 0.9693], ["O", "4i", 0.2398, 0, 0.6391], ["O", "4i", 0.3778, 0, 0.3107]], "relaxed_in": "r²SCAN", "starting_structure": "a calculated one from the Open Quantum Materials Database"}, "ground_state": {"method": "r²SCAN", "program": "our DFT code", "energy_above_hull_meV_per_atom": 116, "magnetic_order": "none"}, "notes_on_the_results": {"notes": ["The remaining notes are on the crystal's structure and ground state.", "The crystal lies 116 meV per atom above another structure of this formula, a measured one (COD 1530910) in space group C2/c."]}, "run_times": {"this_property": ["Our DFT code, r²SCAN single point with density of states (12 atoms, 196 k-points, 1,800-point k-mesh for the density of states): 35 s on 16 vCPUs (AMD EPYC)."]}}